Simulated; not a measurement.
{"reaction": "Hf(NMe2)3(NEt2) → HfH(NMe2)3 + EtN=CHMe", "what": "β-Hydride elimination from NEt2 in (diethylamido)tris(dimethylamido)hafnium, in the gas", "ligands": {"NMe2": "dimethylamido", "NEt2": "diethylamido"}, "about": "Each species is calculated as one uncharged molecule in vacuum, in its lowest form found, whatever its form in a real solid, liquid or vapour. Molecules are chosen to fill series, and some have never been made.", "series": ["β-Hydride elimination from NEt2 in M(NMe2)3(NEt2), in the gas", "β-Hydride elimination from X in Hf(NMe2)3X, in the gas", "β-Hydride elimination from NEt2 in Hf(NEt2)Z3, in the gas"], "method": {"program": "The DFT code, in Gaussian basis sets, with all electrons and scalar relativity (X2C).", "structures": "Shapes, conformers and spins were searched with the learned potential OrbMol-v2. The lowest few of each spin were then relaxed in PBE0-D3(BJ), which also gave the harmonic vibrations. That used x2c-TZVPPall on C and H, and the energies' basis on other atoms.", "energies": "Single points on those structures, each with a search for lower electronic states, in x2c-TZVPPall (quadruple zeta from K on) with added diffuse functions, and with no counterpoise correction. Open shells are unrestricted, and so is a singlet where that lowers it. Each species has the spin that is lowest in ωB97M-V, which is the main method. ωB97M(2) is a double hybrid.", "CCSD(T)": "On restricted Hartree–Fock orbitals, in x2c-TZVPPall, plus MP2's change on going to x2c-QZVPPall with added diffuse functions. Hf to Hg instead have cc-pwCVTZ-PP and cc-pwCVQZ-PP, with core potentials. The valence is correlated, with any shells just under it, and the rest is frozen. It isn't extrapolated to a complete basis.", "thermal_terms": "An ideal gas at 1 bar, of rigid rotors with PBE0-D3(BJ)'s unscaled harmonic vibrations. The entropy of modes under about 100 cm⁻¹ is damped by Grimme's formula. Only one conformer counts, so entropies and free energies of floppy molecules are rough. All the methods share these terms, and the spin–orbit shift.", "charges_and_bond_orders": "Intrinsic charges and spin populations come from the DFT code's own form of intrinsic atomic orbitals, and bond orders are Wiberg–Mayer indices in similar orbitals.", "spin_orbit_coupling": "Its shift is that of self-consistent two-component PBE0, in a triple-zeta basis with spin–orbit core potentials on heavy atoms. A light degenerate radical has its first-order lowering instead, and a free F, Cl or Br atom has its hydride's shift plus that lowering (an atom's from the DFT code's built-in PBE atom)."}, "check_against_measurements": "This kind of step is unchecked, as the check had no such case. On 16 measured enthalpies of reductive elimination (of H2, CH4, SiH4 or a halogen, mostly from groups 13 and 14), ωB97M-V is off by a mean of 11 kJ/mol (3.7%), and passes the marks that were set beforehand.", "check_of_the_search": "Of 139 random reactions that were searched again, with 2.5 times the effort and other random starts, 0 of 263 species and 2 of 32 saddles came out over 4 kJ/mol lower. The largest fall in a barrier was 41 kJ/mol (13%). The reaction enthalpies moved by a mean of 0.1 kJ/mol (0.04%). That leaves out 1 whose repeat hadn't ended.", "products_less_reactants": {"enthalpy_at_298_K_kJ_per_mol": {"ωB97M-V": 170.2, "PBE0-D3(BJ)": 177.9, "r²SCAN-D4": 171.0, "ωB97M(2)": 174.6, "CCSD(T)": 175.7}, "agreement": "The 5 values agree on its sign. They span 8 kJ/mol, or 4% of ωB97M-V's.", "its_parts_kJ_per_mol": {"ωB97M-V electronic energy": 188.7, "spin–orbit shift": -0.1, "PBE0-D3(BJ) zero-point energy": -18.4, "heating to 298 K": 0.0}, "PBE0-D3(BJ)_entropy_at_298_K_J_per_mol_K": 186, "ωB97M-V_Gibbs_energy_at_1_bar_kJ_per_mol": {"298 K": 115, "500 K": 74, "700 K": 34}, "D3(BJ)_dispersion's_part_of_PBE0's_value_kJ_per_mol": 28.7}, "barrier": {"path": "One step, in the reactant's spin, in which a hydrogen moves from the ligand's β carbon to the centre, through a four-membered ring. No other mechanism was searched, and one may be faster.", "search": "It's the lowest found in 48 tries with the learned potential OrbMol-v2, refined in PBE0-D3(BJ). It was followed downhill to both sides in PBE0-D3(BJ) too.", "check_against_measurements": "This reaction counts as unchecked, as the check had too few cases like it. A check on 9 measured activation energies (of β-hydride elimination from alkyls of B, Al and Ga, and of the decay of SiH4, Si2H6 and GeH4) missed its marks, as only 5 gave a saddle in PBE0. With ωB97M-V added for such saddles, 9 of the same cases give one, and ωB97M-V is off by a mean of 10 kJ/mol (6.3%), and most on Si2H6, whose saddle lies under its products. Its changes between like molecules are 83% off, and too few are clear for a verdict.", "notes": ["In enthalpy the saddle lies below the separate products, so parting those takes more than this barrier."], "from_the_separate_reactants_to_the_saddle_without_tunnelling": {"enthalpy_at_298_K_kJ_per_mol": {"ωB97M-V": 153.5, "PBE0-D3(BJ)": 162.4, "r²SCAN-D4": 153.7, "ωB97M(2)": 156.5, "CCSD(T)": 159.8}, "agreement": "The 5 values agree on its sign. They span 9 kJ/mol, or 6% of ωB97M-V's.", "its_parts_kJ_per_mol": {"ωB97M-V electronic energy": 169.5, "spin–orbit shift": 0.1, "PBE0-D3(BJ) zero-point energy": -14.4, "heating to 298 K": -1.7}, "PBE0-D3(BJ)_entropy_at_298_K_J_per_mol_K": -15, "ωB97M-V_Gibbs_energy_at_1_bar_kJ_per_mol": {"298 K": 158, "500 K": 160, "700 K": 161}, "D3(BJ)_dispersion's_part_of_PBE0's_value_kJ_per_mol": -3.6}, "saddle_in_PBE0-D3(BJ)": {"imaginary_wavenumber_cm⁻¹": 207, "breaking": [{"bond": "C–H", "length_Å": 2.148, "order": 0.12}, {"bond": "Hf–N", "length_Å": 2.383, "order": 0.34}], "forming": [{"bond": "Hf–H", "length_Å": 1.945, "order": 0.59}], "moving_hydrogen's_intrinsic_charge_e": -0.37, "centre's_intrinsic_charge_e": 1.28, "atoms_Å": "Hf 0.000 0.000 0.000; C -2.949 0.958 -0.630; N -2.038 0.043 -0.002; C -2.692 -0.869 0.898; H -3.715 0.437 -1.226; H -3.487 1.572 0.109; H -2.416 1.638 -1.298; H -1.957 -1.492 1.425; H -3.381 -1.552 0.376; H -3.273 -0.342 1.669; C -0.349 1.805 2.353; N 0.410 0.666 1.891; C 1.363 0.253 2.885; H -0.899 1.580 3.279; H 0.300 2.669 2.566; H -1.080 2.126 1.606; H 0.870 0.002 3.838; H 2.091 1.049 3.108; H 1.910 -0.625 2.546; C 0.407 1.795 -2.411; N 0.766 1.588 -1.030; C 1.668 2.606 -0.559; H -0.090 2.766 -2.561; H 1.288 1.781 -3.073; H -0.270 1.013 -2.766; H 2.614 2.606 -1.124; H 1.237 3.613 -0.666; H 1.905 2.448 0.493; C -2.017 -2.019 -2.832; C -0.960 -2.469 -1.849; N 0.157 -1.530 -1.820; C 1.296 -2.016 -1.472; C 2.578 -1.272 -1.598; H -1.607 -1.955 -3.840; H -2.852 -2.721 -2.843; H -2.398 -1.037 -2.551; H -0.595 -3.470 -2.106; H -1.400 -2.545 -0.846; H 1.389 -3.088 -1.266; H 1.055 -1.518 0.604; H 3.071 -1.624 -2.511; H 2.418 -0.198 -1.679; H 3.235 -1.490 -0.757"}}, "rates": {"method": "Transition-state theory for this one path, with no tunnelling or recrossing. It's capped where the step or its reverse would outrun the collisions of hard spheres 5 Å across. It's the forward rate alone, in the high-pressure limit, so a small molecule at a reactor's pressure can be far slower, and a surface far faster. The rates aren't checked against measurements, and an error of 10 kJ/mol changes one 8-fold at 300 °C. The methods share their entropies, whose error can be tenfold too, and isn't in the spread.", "200 °C": {"log10_of_the_rate_per_s": {"ωB97M-V": -4.6, "PBE0-D3(BJ)": -5.6, "r²SCAN-D4": -4.6, "ωB97M(2)": -5.0, "CCSD(T)": -5.3}, "spread_across_methods_in_powers_of_ten": 1.0, "in_ωB97M-V": {"set_by": "the saddle", "ΔH_kJ_per_mol": 153, "log10_of_the_prefactor_of_exp(−ΔH/RT)_per_s": 12.3}}, "300 °C": {"log10_of_the_rate_per_s": {"ωB97M-V": -1.5, "PBE0-D3(BJ)": -2.3, "r²SCAN-D4": -1.6, "ωB97M(2)": -1.8, "CCSD(T)": -2.1}, "spread_across_methods_in_powers_of_ten": 0.8, "in_ωB97M-V": {"set_by": "the saddle", "ΔH_kJ_per_mol": 153, "log10_of_the_prefactor_of_exp(−ΔH/RT)_per_s": 12.4}}, "400 °C": {"log10_of_the_rate_per_s": {"ωB97M-V": 0.7, "PBE0-D3(BJ)": 0.0, "r²SCAN-D4": 0.6, "ωB97M(2)": 0.4, "CCSD(T)": 0.2}, "spread_across_methods_in_powers_of_ten": 0.7, "in_ωB97M-V": {"set_by": "the saddle", "ΔH_kJ_per_mol": 153, "log10_of_the_prefactor_of_exp(−ΔH/RT)_per_s": 12.5}}}, "species": [{"species": "Hf(NMe2)3(NEt2)", "name": "(diethylamido)tris(dimethylamido)hafnium", "formula": "C10H28HfN4", "spin": "singlet", "starts_relaxed": {"by the learned potential": 48, "by DFT, until clearly higher": 2}, "in_PBE0-D3(BJ)": {"bonds_to_the_centre": [{"ligand": "NMe2", "count": 3, "distances_Å": {"Hf–N": 2.036}, "bond_order": 0.95, "relaxed_force_constant_N_per_m": 305, "ligand's_intrinsic_charge_e": -0.34}, {"ligand": "NEt2", "count": 1, "distances_Å": {"Hf–N": 2.038}, "bond_order": 0.95, "relaxed_force_constant_N_per_m": 292, "ligand's_intrinsic_charge_e": -0.32}], "angles_degrees": {"N–Hf–N": [108, 109, 110, 112]}, "centre's_charge_e": {"intrinsic": 1.35, "Bader": 2.44}, "dipole_moment_D": 0.28, "highest_filled_level_eV": -5.66, "orbital_gap_eV": 5.39, "zero_point_energy_kJ_per_mol": 1002.5, "entropy_at_298_K_J_per_mol_K": 676, "strongest_harmonic_infrared_bands_[cm⁻¹,km/mol]": [[990, 344], [1214, 132], [1290, 151], [2961, 701], [2990, 227]], "atoms_Å": "Hf 0.000 0.000 0.000; C -2.681 1.069 -1.174; N -2.009 0.286 -0.171; C -2.936 -0.299 0.765; H -3.378 0.460 -1.769; H -3.270 1.885 -0.728; H -1.964 1.522 -1.862; H -2.407 -0.864 1.539; H -3.634 -0.992 0.272; H -3.542 0.467 1.272; C -0.033 1.064 2.782; N 0.480 -0.017 1.977; C 1.232 -0.966 2.753; H -0.685 0.701 3.591; H 0.772 1.651 3.249; H -0.630 1.756 2.176; H 0.622 -1.412 3.553; H 2.104 -0.501 3.237; H 1.595 -1.780 2.124; C 0.962 1.626 -2.384; N 0.930 1.554 -0.945; C 1.617 2.663 -0.337; H 0.459 2.529 -2.762; H 1.991 1.641 -2.775; H 0.460 0.762 -2.832; H 2.677 2.700 -0.634; H 1.171 3.628 -0.620; H 1.586 2.590 0.753; C -1.522 -2.938 -1.284; C -0.021 -2.899 -1.478; N 0.592 -1.751 -0.858; C 2.040 -1.831 -0.797; C 2.750 -1.804 -2.143; H -1.997 -2.050 -1.706; H -1.947 -3.818 -1.770; H -1.777 -2.979 -0.223; H 0.197 -2.934 -2.555; H 0.419 -3.817 -1.055; H 2.343 -2.735 -0.245; H 2.420 -0.986 -0.199; H 2.480 -2.668 -2.753; H 2.488 -0.901 -2.696; H 3.833 -1.821 -2.006"}}, {"species": "HfH(NMe2)3", "name": "tris(dimethylamido)hydridohafnium", "formula": "C6H19HfN3", "spin": "singlet", "starts_relaxed": {"by the learned potential": 32, "by DFT, until clearly higher": 1}, "in_PBE0-D3(BJ)": {"bonds_to_the_centre": [{"ligand": "H", "count": 1, "distances_Å": {"Hf–H": 1.872}, "bond_order": 0.78, "relaxed_force_constant_N_per_m": 151, "ligand's_intrinsic_charge_e": -0.39}, {"ligand": "NMe2", "count": 3, "distances_Å": {"Hf–N": 2.015}, "bond_order": 1.02, "relaxed_force_constant_N_per_m": 317, "ligand's_intrinsic_charge_e": -0.29}], "angles_degrees": {"H–Hf–N": [107, 108], "N–Hf–N": [111, 112]}, "centre's_charge_e": {"intrinsic": 1.27, "Bader": 2.35}, "dipole_moment_D": 2.06, "highest_filled_level_eV": -6.21, "orbital_gap_eV": 5.93, "zero_point_energy_kJ_per_mol": 656.1, "entropy_at_298_K_J_per_mol_K": 531, "strongest_harmonic_infrared_bands_[cm⁻¹,km/mol]": [[561, 232], [981, 352], [1633, 328], [2972, 527], [3013, 228]], "atoms_Å": "Hf 0.000 0.000 0.000; H -0.229 1.854 0.106; C -0.241 -0.043 -2.903; N 0.678 -0.415 -1.851; C 1.890 -1.005 -2.351; H 0.199 0.689 -3.593; H -0.562 -0.912 -3.495; H -1.146 0.421 -2.488; H 2.434 -0.319 -3.015; H 2.555 -1.274 -1.528; H 1.687 -1.920 -2.926; C 2.643 0.070 1.224; N 1.340 -0.526 1.411; C 1.273 -1.369 2.574; H 3.426 -0.688 1.081; H 2.934 0.696 2.078; H 2.654 0.721 0.340; H 0.275 -1.800 2.680; H 1.499 -0.811 3.494; H 1.990 -2.200 2.515; C -2.663 -1.676 -0.461; N -1.797 -0.849 0.334; C -2.336 -0.572 1.646; H -3.644 -1.207 -0.619; H -2.843 -2.650 0.015; H -2.220 -1.865 -1.441; H -1.659 0.076 2.220; H -3.300 -0.049 1.592; H -2.484 -1.489 2.233"}}, {"species": "EtN=CHMe", "name": "N-ethylethanimine", "formula": "C4H9N", "smiles": "CC=NCC", "spin": "singlet"}], "run_times": ["search over shapes, conformers and spins, with the learned potential OrbMol-v2, 3 runs (14 to 43 atoms): 39 to 675 s each on 4 vCPUs (AMD EPYC).", "PBE0-D3(BJ) relaxations and vibrations, in the DFT code, 2 runs (29 to 43 atoms): 204 to 1,283 s each on 16 vCPUs (AMD EPYC).", "single points in four functionals, with PBE0's charges and bond orders, in the DFT code, 3 runs (29 to 43 atoms): 120 to 544 s each on 16 vCPUs (AMD EPYC).", "PBE0-D3(BJ) relaxations and vibrations, in the DFT code (14 atoms): 23 s on 4 vCPUs (AMD EPYC).", "single points in four functionals, with PBE0's charges and bond orders, in the DFT code (14 atoms): 47 s on 4 vCPUs (AMD EPYC).", "PBE0 single points without and with spin–orbit coupling, in the DFT code, 2 runs (43 atoms): 47 to 52 s each on 16 vCPUs (AMD EPYC).", "CCSD(T) in a triple-zeta basis, and MP2 in a quadruple-zeta one, in the DFT code, 3 runs (29 to 43 atoms): 48 to 192 s each on one H200.", "PBE0 single points without and with spin–orbit coupling, in the DFT code (29 atoms): 20 s on 8 vCPUs (AMD EPYC).", "PBE0 single points without and with spin–orbit coupling, in the DFT code (14 atoms): 5 s on 4 vCPUs (AMD EPYC).", "CCSD(T) in a triple-zeta basis, and MP2 in a quadruple-zeta one, in the DFT code (14 atoms): 19 s on 16 vCPUs (AMD EPYC).", "search for the saddle point, with the learned potential OrbMol-v2 (43 atoms): 1,801 s on 4 vCPUs (AMD EPYC).", "PBE0-D3(BJ) saddle search and vibrations, in the DFT code (43 atoms): 2,550 s on 16 vCPUs (AMD EPYC)."]}